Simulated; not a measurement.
{"formula": "VMoMnFeAl", "space_group": "R3m", "property": "orbital make-up of the electronic states", "method": {"name": "r²SCAN, with Löwdin's projections of the states", "program": "our DFT code", "known_error": "In our tests on 61 crystals, our DFT code and VASP agreed within 0.05 eV on a centre and 1 point on a share nine times in ten, but another choice of orbitals often changes a share by 10 to 60% of itself, and typically moves a centre by 0.1 eV, or by 0.3 for an early metal's d and 0.7 for a metal's p."}, "notes": ["Our DFT code projects the states on free atoms' orbitals, made orthogonal by Löwdin's method, and our own script averages over energy, so counts and shares are approximate.", "A shell's centre is the mean energy of the middle 80% of its filled states, over all its element's atoms, and its marks are the means around their 10% and 90% points. Its count includes its share of the bonds, so a formally empty shell has one too.", "Energies are from the Fermi level, and states are counted down to −12 eV, or −17 for V 3d, Mo 4d and Al 3p. A shell may have gaps between its marks, so its centre is a mean and needn't be a level. Weight in a distant band can pull a mark far out, and the centre too.", "Densities of states are of both spins, and are converged to about 5%, except beside narrow peaks and in dips. Those at the Fermi level are averaged over about 0.1 eV, so beside a steep edge they take in its tail.", "The rest of the states lies in shells that aren't named, such as most elements' outer s, or in no orbital, as between the atoms. Most metals' empty p shells aren't projected on, so their neighbours' counts and shares take in part of that weight.", "The remaining notes are on the crystal's structure and ground state.", "r²SCAN puts the magnetic metals Cr, Fe and Co too low in energy beside many of their compounds, so one that has been made can seem unstable, most of all where that element is among its competing phases.", "r²SCAN can give a metal moments that are too large, or that the real one lacks, and can choose the wrong order."], "values": {"filled_shells": {"V 3d": {"electrons_per_atom": 3.9, "centre_eV": -2.15, "lower_mark_eV": -4.2, "upper_mark_eV": -0.8}, "Mo 4d": {"electrons_per_atom": 5.5, "centre_eV": -2.62, "lower_mark_eV": -4.8, "upper_mark_eV": -0.8}, "Mn 3d": {"electrons_per_atom": 5.6, "centre_eV": -3.03, "lower_mark_eV": -4.4, "upper_mark_eV": -1.2}, "Fe 3d": {"electrons_per_atom": 6.7, "centre_eV": -2.97, "lower_mark_eV": -4.5, "upper_mark_eV": -0.9}, "Al 3p": {"electrons_per_atom": 2.7, "centre_eV": -3.38, "lower_mark_eV": -5.7, "upper_mark_eV": -0.9}}, "states_at_the_fermi_level_per_eV_per_atom": 0.27, "mean_states_per_eV_per_atom_in_ranges_from_the_fermi_level": {"−1.5 to 0 eV": 0.66, "−0.3 to 0 eV": 0.47, "0 to 0.3 eV": 0.57, "0 to 1.5 eV": 0.92}, "shares_at_the_fermi_level_percent": {"Fe 3d": 36, "Mo 4d": 22, "Mn 3d": 14, "V 3d": 13, "Al 3p": 5, "the rest": 9}, "states_at_the_fermi_level_per_eV_per_atom_of_its_element": {"V 3d": 0.17, "Mo 4d": 0.31, "Mn 3d": 0.19, "Fe 3d": 0.5, "Al 3p": 0.07}}, "structure": {"cell": {"a": 4.234, "c": 13.249}, "sites": [["V", "3a", 0, 0, 0], ["Mo", "3a", 0, 0, 0.4079], ["Mn", "3a", 0, 0, 0.6098], ["Fe", "3a", 0, 0, 0.8047], ["Al", "3a", 0, 0, 0.2022]], "relaxed_in": "r²SCAN", "starting_structure": "a calculated one from the Alexandria database"}, "ground_state": {"method": "r²SCAN", "program": "our DFT code", "energy_above_hull_meV_per_atom": 110, "magnetic_order": "antiferromagnetic"}, "notes_on_the_results": {"notes": ["Within 1.5 eV of the Fermi level the density of states, per eV and atom and averaged over about 0.1 eV, is highest (1.38) at +1.15 eV. Within 1.5 eV of the Fermi level it is lowest (0.27) at the Fermi level."]}, "run_times": {"this_property": ["Our DFT code, r²SCAN single point with density of states (10 atoms, 10×10×10 k-mesh, 18×18×18 k-mesh for the density of states, spin-polarised): 2.3 min on 16 vCPUs (Intel Xeon)."]}}